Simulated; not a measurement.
{"formula": "C8H12HgN2S2", "space_group": "C2/c", "property": "orbital make-up of the electronic states", "method": {"name": "r²SCAN+rVV10, with Löwdin's projections of the states", "program": "our DFT code", "known_error": "In our tests on 61 crystals, our DFT code and VASP agreed within 0.05 eV on a centre and 1 point on a share nine times in ten, but another choice of orbitals often changes a share by 10 to 60% of itself, and typically moves a centre by 0.1 eV, or by 0.3 for an early metal's d and 0.7 for a metal's p."}, "notes": ["Our DFT code projects the states on free atoms' orbitals, made orthogonal by Löwdin's method, and our own script averages over energy, so counts and shares are approximate.", "A shell's centre is the mean energy of the middle 80% of its filled states, over all its element's atoms, and its marks are the means around their 10% and 90% points. Its count includes its share of the bonds, so a formally empty shell has one too.", "Energies are from the valence-band top, and states are counted down to −12 eV, or −17 for Hg 5d. A shell may have gaps between its marks, so its centre is a mean and needn't be a level. Weight in a distant band can pull a mark far out, and the centre too.", "The shares of the highest filled and the lowest empty state are means over any states that are degenerate with them. Those within 0.3 eV can differ, since a flatter band nearby can outweigh that state.", "These states are calculated without spin–orbit coupling, which would split Hg 5d.", "The remaining notes are on the crystal's structure and ground state.", "The gap in r²SCAN+rVV10 is typically 20 to 30% too narrow, by our tests."], "caution": "Some of these results are doubtful; see the notes after them.", "structure": {"cell": {"a": 12.804, "b": 7.005, "c": 11.581, "beta": 101.73}, "sites": [["N", "8f", 0.0601, 0.2366, 0.1536], ["H", "8f", 0.0487, 0.2546, 0.0646], ["H", "8f", 0.0341, 0.0638, 0.6616], ["H", "8f", 0.0812, 0.0805, 0.3666], ["H", "8f", 0.1401, 0.2152, 0.1809], ["H", "8f", 0.1416, 0.4452, 0.6085], ["H", "8f", 0.2166, 0.1416, 0.6925], ["Hg", "4e", 0, 0.5305, 0.25], ["C", "8f", 0.0005, 0.0718, 0.1845], ["C", "8f", 0.1889, 0.3597, 0.5604], ["C", "8f", 0.2064, 0.4246, 0.4517], ["C", "8f", 0.2312, 0.1876, 0.6077], ["S", "8f", 0.1522, 0.3554, 0.8929]], "relaxed_in": "r²SCAN+rVV10", "starting_structure": "a measured one from the Crystallography Open Database"}, "values": {"filled_shells": {"N 2p": {"electrons_per_atom": 4.1, "centre_eV": -5.38, "lower_mark_eV": -8.6, "upper_mark_eV": -1.3}, "H 1s": {"electrons_per_atom": 0.6, "centre_eV": -6.29, "lower_mark_eV": -10.3, "upper_mark_eV": -3.3}, "Hg 5d": {"electrons_per_atom": 9.9, "centre_eV": -6.03, "lower_mark_eV": -7.0, "upper_mark_eV": -4.5}, "C 2p": {"electrons_per_atom": 2.8, "centre_eV": -5.33, "lower_mark_eV": -9.7, "upper_mark_eV": -1.7}, "S 3p": {"electrons_per_atom": 4.5, "centre_eV": -2.1, "lower_mark_eV": -6.1, "upper_mark_eV": -0.4}}, "shares_within_0.3_eV_of_the_valence_band_top_percent": {"S 3p": 52, "C 2p": 38, "N 2p": 2, "Hg 5d": 2, "the rest": 5}, "shares_within_0.3_eV_of_the_conduction_band_bottom_percent": {"C 2p": 39, "S 3p": 12, "N 2p": 3, "H 1s": 2, "Hg 5d": 1, "the rest": 42}, "shares_of_the_highest_filled_state_percent": {"S 3p": 49, "C 2p": 45, "Hg 5d": 2, "N 2p": 2, "the rest": 2}, "shares_of_the_lowest_empty_state_percent": {"C 2p": 35, "S 3p": 12, "H 1s": 2, "N 2p": 2, "Hg 5d": 1, "the rest": 47}}, "ground_state": {"method": "r²SCAN+rVV10", "program": "our DFT code", "energy_above_hull_meV_per_atom": 149, "magnetic_order": "none"}, "notes_on_the_results": {"notes": ["What a shell has below the lowest energy that is counted, as in the 2s bands of N, O and F, is left out, so its count can be short. That limit may run through a band here, so the marks and centres of H 1s may depend on it.", "The rest of the states lies in shells that aren't named, such as most elements' outer s, or in no orbital, as between the atoms. At the conduction-band bottom it is so large that the named shells are a poor description. Most metals' empty p shells aren't projected on, so their neighbours' counts and shares take in part of that weight."]}, "run_times": {"this_property": ["Our DFT code, r²SCAN+rVV10 single point with density of states (50 atoms, 48 k-points, 405-point k-mesh for the density of states): 61 s on 16 vCPUs (AMD EPYC)."]}}